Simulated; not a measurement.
{"formula": "MnAmSe3", "space_group": "Cmcm", "property": "band gap", "method": {"name": "HSE06, without phonons or spin–orbit coupling", "program": "dft"}, "notes": ["HSE06 exaggerates a metal's splitting of the spins, and can make a half-metal of one that really has no such gap, or no moments.", "The calculation keeps the crystal's symmetry, so it could miss a gap that needs orbitals or charges to order, or atoms to pair.", "The remaining notes are on the crystal's structure and ground state.", "Nearly all the compounds of Am from which the hull is built are copies of like elements' compounds, so a missing competing phase is likelier than usual.", "A partly filled 5f shell has several states in r²SCAN, and a calculation can end in one that is up to 0.1 eV per atom above the lowest, with another gap and another ranking of the magnetic orders. In our tests against measurement, r²SCAN bound trivalent americium too weakly, by about 0.8 eV for each Am atom, and tetravalent by 0.4. So it can make americium divalent where it really isn't.", "The ground state's moments on americium are the spins alone, without the orbital moments that spin–orbit coupling brings. In trivalent americium, the usual kind, the orbital moment cancels the spin, so americium may really have no moment.", "r²SCAN puts the filled 5f levels of americium too high and the empty ones too low, which can close a gap, and then makes its magnetic order unreliable.", "Without a U, r²SCAN can turn an insulating sulfide or selenide with moments into a metal, as r²SCAN did GaV₄S₈ in our tests, though most such metals had no gap in HSE06 either.", "r²SCAN can give a metal moments that are too large, or that the real one lacks, and can choose the wrong order."], "caution": "Some of these results are doubtful; see the notes after them.", "values": {"band_gap_eV": 0.0, "gap_of_one_spin_eV": 1.45}, "structure": {"cell": {"a": 3.913, "b": 11.894, "c": 9.621}, "sites": [["Mn", "4a", 0, 0, 0], ["Am", "4c", 0, 0.2425, 0.25], ["Se", "4c", 0, 0.9294, 0.25], ["Se", "8f", 0, 0.3587, 0.5433]], "relaxed_in": "r²SCAN", "starting_structure": "a guess, made by putting other elements into another crystal's structure, with its cell estimated from like compounds, by learned potentials and a fit to DFT's volumes"}, "ground_state": {"method": "r²SCAN", "program": "dft", "energy_above_hull_meV_per_atom": 30, "band_gap_eV": 0.0, "band_gap_with_spin_orbit_eV": 0.0, "magnetic_order": "ferromagnetic"}, "notes_on_the_results": {"notes": ["It is a half-metal in HSE06: the minority spin has a gap of 1.45 eV, with the Fermi level about 0.2 eV above the gap's lower edge.", "In r²SCAN it isn't a half-metal."], "on_the_method": {"known_error": "In our tests HSE06 and r²SCAN disagreed on which magnets are half-metals, as on Co₂MnSi and Co₂FeSi, and we have no test of one spin's gap against measurement."}}, "run_times": {"this_property": ["HSE06 single point with band energies (10 atoms, 96 k-points, bands at 5 k-points, spin-polarised): 13 min on 16 vCPUs (AMD EPYC).", "HSE06 single point with band energies, 3 runs (10 atoms, 96 k-points, bands at 5 k-points, spin-polarised): 9.7 to 26 min each on 32 vCPUs, summing to 52 min.", "PBEsol+U single point, 3 runs (10 atoms, 12 k-points, spin-polarised): 13 to 15 s each on 4 vCPUs (Intel Xeon), summing to 41 s.", "PBEsol+U search for the lowest filling of the orbitals (10 atoms, 12 k-points, spin-polarised, light settings): 3.4 min on 4 vCPUs (Intel Xeon).", "Together these used 31 vCPU-hours."]}}